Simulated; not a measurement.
{"formula": "CoMn2S4", "space_group": "Imma", "property": "relaxed structure and formation energy", "method": {"name": "r²SCAN", "program": "dft", "known_error": "On magnetic metals in our tests, it missed measured formation enthalpies by 0.08 eV per atom and volumes by 2% on average. Its competing phases and elements may have used any of our builds. Put on one zero, their energies agreed within 0.13 meV per atom in nine of ten, but about one magnetic run in fifty ended in another state."}, "notes": ["A learned potential took the relaxation's first steps, and DFT finished it. No distortion of lower symmetry was looked for, except any that an order of spins or orbitals brings, so the crystal may be unstable against one.", "The hull is built from a list of measured and predicted phases of these elements, in the same method. Most of those were relaxed by a learned potential and then loosely by DFT, which in a few left the potential's cell as it was.", "In our tests the cohesive energies of 22 transition metals missed by 0.4 eV per atom on average, and a compound carries its elements' errors in proportion.", "The states at the Fermi level are averaged over about 0.1 eV.", "A label such as Mn1 counts that element's sites, in the structure's order.", "Without a U, r²SCAN can turn an insulating sulfide or selenide with moments into a metal, as r²SCAN did GaV₄S₈ in our tests, though most such metals had no gap in HSE06 either.", "r²SCAN can give a metal moments that are too large, or that the real one lacks, and can choose the wrong order."], "caution": "Some of these results are doubtful; see the notes after them.", "values": {"formation_energy_eV_per_atom": -0.78, "energy_above_hull_meV_per_atom": 57, "cohesive_energy_eV_per_atom": 4.07, "band_gap_eV": 0.0, "states_at_fermi_level_per_eV_per_atom": 0.19, "unenhanced_sommerfeld_coefficient_mJ_per_K2_per_mol_of_atoms": 0.45, "density_g_per_cm3": 4.05, "volume_Å3_per_atom": 17.38, "magnetic_order": "antiferromagnetic", "kind_of_order_is_decided_in_this_method": true, "net_moment_μB_per_formula_unit": 0.0, "dimensions_of_bonding": 3, "is_polar": false, "nearest_neighbours_Å": {"Co–S": 2.29, "Mn–S": 2.36}, "neighbours": {"Co": "6 S (2 at 2.29 and 4 at 2.30 Å) [CoS₆ octahedron, angles 83 to 97°]", "Mn1": "6 S (4 at 2.39 and 2 at 2.52 Å) [MnS₆ octahedron, angles 80 to 100°]", "Mn2": "4 S at 2.36 Å [MnS₄ tetrahedron, angles 103 to 111°]", "S1": "2 Co at 2.30 Å and 2 Mn at 2.36 and 2.52 Å", "S2": "1 Co at 2.29 Å and 3 Mn (1 at 2.36 and 2 at 2.39 Å)"}, "shortest_distances_of_other_pairs_Å": {"Mn–Mn": 3.46, "Co–Co": 3.46, "Co–Mn": 3.53}, "lowest_mixture_of_other_formulas": [{"formula": "MnS", "space_group": "F-43m", "share_of_atoms": 0.571, "formation_energy_eV_per_atom": -1.12, "structure_is_from": "the Materials Project"}, {"formula": "CoS2", "space_group": "Pa-3", "share_of_atoms": 0.429, "formation_energy_eV_per_atom": -0.46, "structure_is_from": "the Materials Project"}], "energy_above_that_mixture_meV_per_atom": 57}, "structure": {"cell": {"a": 6.93, "b": 6.911, "c": 10.162}, "sites": [["Co", "4c", 0.25, 0.25, 0.25], ["Mn", "4a", 0, 0, 0], ["Mn", "4e", 0, 0.25, 0.6197], ["S", "8h", 0, 0.0301, 0.2467], ["S", "8i", 0.2349, 0.25, 0.0253]], "relaxed_in": "r²SCAN", "before_relaxation": {"source": "a guess, made by putting other elements into another crystal's structure, and relaxing or resizing it with learned potentials", "space_group": "Imma", "cell": {"a": 7.013, "b": 7.039, "c": 9.922}, "sites": [["Co", "4c", 0.25, 0.25, 0.25], ["Mn", "4a", 0, 0, 0], ["Mn", "4e", 0, 0.25, 0.6272], ["S", "8h", 0, 0.0333, 0.2437], ["S", "8i", 0.2365, 0.25, 0.0185]]}}, "notes_on_the_results": {"notes": ["Through its 6 S, Co shares edges with 2 Co and 4 Mn, and corners with 6 Mn. Through its 6 S, Mn1 shares edges with 4 Co and 2 Mn, and corners with 6 Mn (Mn–S–Mn 118 to 120°). Through its 4 S, Mn2 shares corners with 6 Co and 6 Mn (Mn–S–Mn 118 to 120°).", "The formation energy is relative to ferromagnetic fcc Co (lower in r²SCAN than its usual form), antiferromagnetic δ-Mn (lower in r²SCAN than its usual form) and orthorhombic S₈.", "Another structure of this formula, one from Alexandria in space group Fd-3m, lies 53 meV per atom below the crystal. That structure has a formation energy of −0.833 eV per atom and 17.3 Å³ per atom, and is listed with 14 atoms in its primitive cell. On its own mesh of k-points, that structure's gap is zero in r²SCAN (a full calculation may find another magnetic order, and a gap that differs by about 1 eV).", "The MnS in the mixture lies 45 meV per atom below its usual form, which is in space group Fm-3m (COD 9008675).", "The relaxed crystal is itself among the listed phases, one built by analogy with a form of Ni₂CoS₄.", "In its magnetic order, a distortion shifts atoms by up to 0.01 Å, which is averaged out in the structure that is given.", "It has no gap, as the valence and conduction bands overlap, by at least 0.32 eV."]}, "run_times": {"relaxation_and_ground_state": ["The learned potential PET-OMat, first guess at the structure, which DFT may not use (14 atoms): 9 s on 4 vCPUs (AMD EPYC).", "r²SCAN single point (14 atoms, 48 k-points, spin-polarised): 33 s on 4 vCPUs (Intel Xeon).", "r²SCAN single point, 30 runs (spin-polarised): from 7 s (14 atoms, 200 k-points, light settings) to 37 s (14 atoms, 180 k-points, light settings) on 16 vCPUs, summing to 8.2 min.", "r²SCAN relaxation, 5 runs (14 atoms, spin-polarised): from 12 s to 32 s (both of those: 180 k-points, 5 steps) on 16 vCPUs (AMD EPYC), summing to 1.9 min.", "r²SCAN single point with band energies, 2 runs (14 atoms, 7×7×7 k-mesh, spin-polarised): 45 s (bands at 21 k-points) and 52 s (bands at 282 k-points) on 16 vCPUs (AMD EPYC).", "Together these used 3.2 vCPU-hours."]}}